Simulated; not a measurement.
{"material": "amorphous SiO₂/largely crystalline HfO₂ with an oxide layer of 75% Be and 25% Ti", "family": "dipole layers between amorphous silica and largely crystalline hafnia", "design": {"dopant": "Ti", "codopant": "Be", "share": 75}, "added_cations_1e14_per_cm2": {"Be": 5.44, "Ti": 1.81}, "method": "Learned potentials made this structure. NEP89 quenched the two films, and PET-MAD relaxed them, and then, with every mass set to 25 u, melted the middle of the stack at 5000 K, held it at 3200 K for 4.5 ps, cooled it to 1400 K in 9 ps and then to 100 K, and relaxed it. r²SCAN at 500 eV (PAW, Γ point, dipole correction) then relaxed it for up to 12 steps, towards 0.12 eV/Å. Atoms tagged 0 stayed where the potentials put them, and those tagged 2 moved as one body. The undoped stacks' and crystalline oxides' values were calculated beforehand in the DFT code, with the same PAW files. A threshold shift is the vacuum step of a blank, which is the same stack with a layer of HfO₂, less this stack's.", "check_against_measurements": "This method missed its check: for six elements, differences between mean shifts were 0.32 V off, where 0.25 was allowed and predicting no change gives 0.44. That supports a large change's direction, and not its size. The other quantities are unchecked. No measured shift was compared for Be. Measured with Ti alone, in other stacks: about +0.25 V for 1 nm of its oxide (Maeng et al., Applied Physics Letters 96, 082905, 2010).", "limits": "There is no silicon channel, gate metal or fixed charge, and the layer was put at the interface by hand. The potentials have no explicit long-range electrostatics. PET-MAD's energies favour large dipoles more than r²SCAN's do, so it probably exaggerates differences between layers. The slab's free faces can set its gap. The melt's height is fixed by an assumed volume for each oxide, which the added thickness mostly repeats.", "note": "This is one small glass. Its step scatters from glass to glass by 0.6 to 1.2 V, depending on the layer, so only the mean of many is a prediction. A state's shares are as the DFT code divides it among the atoms, and another division would give other shares.", "zero_of_the_shifts": "The blank only adds HfO₂ to HfO₂, which should shift nothing, yet its vacuum step lies 0.26 ± 0.05 V from that of the stack with no layer, for an unknown cause. So the zero of these shifts is unsure by about that much, and those from the blank were mostly more negative than the measured ones.", "threshold_shift_of_all_cells_V": {"mean": 0.125, "standard_error": 0.074, "cells": 128, "mean_from_the_stack_with_no_layer": 0.389}, "r2SCAN": {"vacuum_step_hafnia_less_silica_eV": -1.07, "slab_gap_eV": 2.824, "highest_filled_state_shares": {"O": 0.96, "Si": 0.0, "Hf": 0.04, "Be": 0.0, "Ti": 0.0}, "lowest_empty_state_shares": {"O": 0.2, "Si": 0.0, "Hf": 0.02, "Be": 0.01, "Ti": 0.76}, "threshold_shift_V": -0.075, "largest_force_left_eV_per_angstrom": 0.112, "dopants": {"Be": {"effective_coordination_number": 3.54, "oxygen_bond_angstrom": 1.609, "share_of_its_oxygens_on_Si": 0.29, "share_of_its_oxygens_on_Hf": 0.88}, "Ti": {"effective_coordination_number": 4.76, "oxygen_bond_angstrom": 1.88, "share_of_its_oxygens_on_Si": 0.11, "share_of_its_oxygens_on_Hf": 0.89}}, "Si_O_Si_bridges": 44, "oxygens_on_one_Si": 8, "O_O_bonds": 0}, "structure_from_the_learned_potentials": {"cell_angstrom": [10.5, 10.5, 28.0], "elements": "O O O O O O O O O Si O O Si Si O Si Si Si O O O O O O O Si O O O O O Si O O O O O O O O O O Si Si Si O Si O O O Si O O O Si Si O O Si Si Si O Si O Si Si O O Si O Si Si O Hf O O Hf Hf Hf O O Hf Hf O O O O Hf O O O O Hf Hf Hf Hf Hf O O O O Hf Hf O O O Hf O Hf O O O Hf Hf O O Hf O O Hf O Hf O O O Hf Hf O O O O O O Hf O O O O O O O O O O Be Ti Be O Be O Be Be O O O O O Be Ti O O O", "tags": "011011101101010001010010001001110010000111001101111111010001000001001111211122121221111211221111112221122222122211212222221212211111221222121111111111111111111111", "positions_angstrom": [[2.528, 2.356, 7.754], [2.648, 8.483, 10.725], [9.673, 0.546, 10.355], [9.384, 2.866, 5.481], [2.988, 2.116, 12.132], [0.653, 2.891, 12.676], [6.813, 8.508, 13.123], [5.701, 1.542, 8.139], [4.958, 1.813, 10.551], [2.417, 8.848, 9.167], [9.777, 0.232, 5.751], [10.379, 8.314, 10.07], [1.121, 2.605, 8.528], [0.302, 9.812, 13.417], [4.651, 5.591, 5.211], [5.046, 5.304, 8.365], [5.757, 1.38, 6.526], [10.328, 9.827, 9.517], [10.267, 6.33, 7.566], [8.744, 2.434, 12.013], [6.161, 8.542, 7.869], [0.676, 4.146, 8.371], [3.847, 7.829, 12.841], [8.3, 8.687, 6.199], [2.06, 7.514, 8.352], [2.782, 2.344, 6.135], [4.041, 10.295, 12.119], [6.246, 7.569, 5.426], [6.214, 5.723, 7.334], [8.211, 7.665, 11.134], [1.387, 10.097, 9.104], [9.635, 6.981, 10.671], [2.756, 3.814, 5.447], [6.211, 10.37, 6.052], [7.467, 2.103, 9.888], [10.495, 1.789, 7.686], [9.468, 9.701, 8.205], [2.093, 6.323, 6.042], [4.251, 1.66, 5.913], [3.868, 9.232, 8.568], [1.252, 2.202, 10.137], [5.322, 8.633, 10.6], [6.706, 8.83, 6.372], [8.045, 3.649, 6.067], [3.992, 8.811, 11.539], [6.214, 2.976, 15.494], [3.29, 5.213, 6.03], [9.876, 4.798, 13.567], [10.289, 10.357, 14.896], [4.759, 6.663, 9.186], [4.413, 1.369, 11.985], [5.585, 4.018, 9.228], [7.535, 10.442, 11.529], [0.182, 6.483, 11.748], [1.117, 7.121, 7.081], [8.33, 1.252, 10.96], [1.428, 1.684, 5.486], [7.371, 4.934, 5.239], [9.78, 4.975, 8.333], [1.452, 1.836, 11.74], [6.162, 5.963, 5.728], [6.855, 2.518, 6.091], [9.676, 9.382, 6.634], [8.59, 4.231, 7.507], [10.389, 1.69, 6.055], [5.099, 8.251, 9.021], [3.717, 4.89, 7.56], [0.492, 8.458, 6.389], [9.637, 3.2, 13.137], [9.272, 5.66, 9.731], [5.933, 2.433, 9.447], [7.979, 8.958, 12.114], [3.589, 9.126, 22.789], [2.847, 2.789, 16.413], [0.1, 0.129, 19.154], [3.648, 1.528, 15.207], [1.84, 2.726, 22.359], [1.841, 7.975, 22.356], [5.376, 7.713, 14.178], [7.092, 6.686, 22.725], [3.578, 7.692, 17.927], [3.589, 5.311, 21.258], [5.34, 7.974, 22.357], [7.554, 0.771, 15.585], [3.438, 7.369, 15.22], [0.859, 8.323, 18.186], [7.046, 5.333, 19.154], [0.094, 0.061, 21.258], [3.524, 5.508, 19.166], [3.499, 4.54, 15.405], [0.088, 3.876, 22.782], [5.339, 9.441, 20.969], [1.968, 10.259, 18.373], [5.349, 1.694, 18.676], [6.875, 9.614, 17.172], [0.224, 8.692, 16.239], [5.276, 6.505, 18.613], [7.431, 2.654, 18.055], [0.091, 6.687, 22.725], [3.592, 1.436, 22.731], [1.841, 4.19, 20.967], [8.967, 1.162, 18.683], [5.518, 0.958, 14.995], [8.843, 9.445, 20.965], [1.842, 1.464, 20.777], [8.844, 6.716, 20.771], [8.84, 2.724, 22.352], [0.091, 9.128, 22.783], [8.82, 4.512, 18.608], [7.088, 3.874, 22.778], [5.337, 1.462, 20.771], [7.092, 1.435, 22.722], [10.494, 5.249, 15.558], [1.834, 6.573, 18.59], [5.34, 6.713, 20.773], [8.955, 2.736, 14.512], [5.339, 2.725, 22.352], [8.84, 4.193, 20.964], [8.846, 1.465, 20.769], [0.09, 5.31, 21.257], [1.843, 6.712, 20.773], [7.091, 0.058, 21.256], [1.284, 8.654, 13.985], [3.59, 3.877, 22.784], [3.736, 0.296, 19.135], [7.089, 5.31, 21.256], [3.59, 0.059, 21.262], [0.039, 5.518, 19.021], [1.642, 1.519, 17.486], [9.793, 7.088, 15.731], [4.212, 3.008, 17.822], [6.381, 8.061, 18.116], [1.843, 9.439, 20.965], [8.842, 7.977, 22.353], [10.038, 2.898, 18.697], [3.59, 6.685, 22.728], [0.091, 1.435, 22.728], [5.338, 4.191, 20.962], [7.129, 0.219, 19.016], [7.091, 9.126, 22.782], [9.544, 1.614, 16.731], [8.818, 4.478, 16.576], [5.508, 1.61, 13.125], [1.622, 6.046, 16.628], [9.107, 0.376, 15.8], [8.009, 2.7, 16.068], [0.521, 5.753, 12.953], [0.912, 3.536, 16.238], [2.39, 7.556, 13.89], [8.956, 9.646, 16.96], [0.334, 2.471, 17.295], [3.227, 8.261, 16.536], [5.858, 5.809, 14.175], [0.997, 0.363, 12.365], [5.67, 9.282, 15.424], [5.444, 0.582, 17.093], [2.232, 9.46, 16.501], [2.647, 5.916, 15.382], [5.339, 4.665, 15.454], [5.631, 5.631, 16.853], [1.59, 6.042, 14.07], [9.443, 9.22, 12.776]]}, "structure_after_r2SCAN": {"cell_angstrom": [10.5, 10.5, 28.0], "elements": "O O O O O O O O O Si O O Si Si O Si Si Si O O O O O O O Si O O O O O Si O O O O O O O O O O Si Si Si O Si O O O Si O O O Si Si O O Si Si Si O Si O Si Si O O Si O Si Si O Hf O O Hf Hf Hf O O Hf Hf O O O O Hf O O O O Hf Hf Hf Hf Hf O O O O Hf Hf O O O Hf O Hf O O O Hf Hf O O Hf O O Hf O Hf O O O Hf Hf O O O O O O Hf O O O O O O O O O O Be Ti Be O Be O Be Be O O O O O Be Ti O O O", "tags": "011011101101010001010010001001110010000111001101111111010001000001001111211122121221111211221111112221122222122211212222221212211111221222121111111111111111111111", "positions_angstrom": [[2.528, 2.356, 7.754], [2.685, 8.491, 10.74], [9.689, 0.566, 10.34], [9.384, 2.866, 5.481], [3.013, 2.124, 12.14], [0.688, 2.914, 12.676], [6.839, 8.545, 13.14], [5.701, 1.542, 8.139], [4.988, 1.808, 10.574], [2.422, 8.84, 9.182], [9.777, 0.232, 5.751], [10.39, 8.315, 10.071], [1.121, 2.605, 8.528], [0.338, 9.845, 13.461], [4.651, 5.591, 5.211], [5.046, 5.304, 8.365], [5.757, 1.38, 6.526], [10.332, 9.827, 9.519], [10.267, 6.33, 7.566], [8.786, 2.445, 12.047], [6.161, 8.542, 7.869], [0.676, 4.146, 8.371], [3.897, 7.848, 12.871], [8.3, 8.687, 6.199], [2.06, 7.514, 8.352], [2.782, 2.344, 6.135], [4.075, 10.302, 12.134], [6.246, 7.569, 5.426], [6.214, 5.723, 7.334], [8.255, 7.666, 11.187], [1.395, 10.088, 9.11], [9.669, 6.979, 10.694], [2.756, 3.814, 5.447], [6.211, 10.37, 6.052], [7.48, 2.127, 9.913], [10.495, 1.789, 7.686], [9.468, 9.701, 8.205], [2.093, 6.323, 6.042], [4.251, 1.66, 5.913], [3.872, 9.219, 8.571], [1.268, 2.209, 10.135], [5.348, 8.637, 10.601], [6.706, 8.83, 6.372], [8.045, 3.649, 6.067], [4.032, 8.817, 11.559], [6.301, 3.05, 15.521], [3.29, 5.213, 6.03], [9.958, 4.832, 13.594], [10.322, 10.399, 14.931], [4.769, 6.66, 9.193], [4.439, 1.377, 12.012], [5.582, 4.012, 9.221], [7.579, 10.454, 11.544], [0.231, 6.491, 11.759], [1.117, 7.121, 7.081], [8.358, 1.276, 10.977], [1.428, 1.684, 5.486], [7.371, 4.934, 5.239], [9.78, 4.975, 8.333], [1.478, 1.849, 11.744], [6.162, 5.963, 5.728], [6.855, 2.518, 6.091], [9.676, 9.382, 6.634], [8.59, 4.231, 7.507], [10.389, 1.69, 6.055], [5.108, 8.249, 9.03], [3.717, 4.89, 7.56], [0.492, 8.458, 6.389], [9.684, 3.234, 13.167], [9.304, 5.661, 9.744], [5.943, 2.43, 9.454], [8.023, 8.976, 12.144], [3.666, 9.214, 22.864], [2.902, 2.856, 16.484], [0.172, 0.2, 19.23], [3.72, 1.598, 15.29], [1.917, 2.813, 22.434], [1.918, 8.062, 22.431], [5.412, 7.788, 14.234], [7.169, 6.773, 22.8], [3.642, 7.763, 17.984], [3.666, 5.398, 21.333], [5.418, 8.061, 22.432], [7.627, 0.848, 15.654], [3.483, 7.442, 15.28], [0.919, 8.391, 18.265], [7.121, 5.411, 19.229], [0.171, 0.149, 21.333], [3.594, 5.585, 19.236], [3.562, 4.614, 15.47], [0.165, 3.964, 22.857], [5.416, 9.529, 21.044], [2.034, 10.33, 18.448], [5.414, 1.746, 18.744], [6.946, 9.684, 17.237], [0.273, 8.747, 16.32], [5.352, 6.564, 18.688], [7.504, 2.716, 18.106], [0.168, 6.774, 22.8], [3.669, 1.524, 22.806], [1.918, 4.278, 21.042], [9.046, 1.228, 18.757], [5.585, 1.037, 15.061], [8.92, 9.532, 21.04], [1.92, 1.551, 20.852], [8.921, 6.803, 20.846], [8.917, 2.811, 22.427], [0.168, 9.216, 22.858], [8.9, 4.593, 18.681], [7.165, 3.962, 22.853], [5.414, 1.55, 20.846], [7.169, 1.522, 22.797], [10.555, 5.302, 15.597], [1.906, 6.637, 18.654], [5.417, 6.8, 20.848], [9.026, 2.792, 14.557], [5.416, 2.812, 22.427], [8.917, 4.281, 21.039], [8.923, 1.553, 20.844], [0.167, 5.397, 21.332], [1.92, 6.8, 20.848], [7.168, 0.146, 21.331], [1.34, 8.703, 14.015], [3.668, 3.965, 22.86], [3.804, 0.366, 19.202], [7.167, 5.398, 21.332], [3.668, 0.147, 21.337], [0.115, 5.591, 19.087], [1.706, 1.584, 17.554], [9.855, 7.14, 15.797], [4.277, 3.047, 17.88], [6.437, 8.123, 18.149], [1.92, 9.526, 21.04], [8.919, 8.064, 22.428], [10.104, 2.966, 18.758], [3.667, 6.773, 22.804], [0.168, 1.523, 22.804], [5.415, 4.279, 21.037], [7.202, 0.283, 19.084], [7.168, 9.214, 22.857], [9.623, 1.676, 16.792], [8.895, 4.546, 16.65], [5.516, 1.633, 13.167], [1.682, 6.123, 16.682], [9.172, 0.441, 15.867], [8.082, 2.77, 16.138], [0.588, 5.802, 12.992], [0.97, 3.612, 16.311], [2.449, 7.61, 13.937], [9.027, 9.72, 17.02], [0.401, 2.535, 17.354], [3.275, 8.331, 16.598], [5.941, 5.906, 14.268], [1.009, 0.384, 12.377], [5.762, 9.346, 15.471], [5.52, 0.647, 17.154], [2.277, 9.526, 16.564], [2.703, 5.98, 15.442], [5.404, 4.733, 15.508], [5.687, 5.647, 16.948], [1.664, 6.093, 14.107], [9.48, 9.245, 12.817]]}, "run_times": ["melt and quench of 2 cells with the learned potential PET-MAD, 64 runs (162 atoms): 3,351 to 7,059 s each on 4 vCPUs (AMD EPYC).", "r²SCAN relaxation, 128 runs (162 atoms): 124 to 1,234 s each on 16 vCPUs (AMD EPYC, Intel Xeon).", "HSE06 single point, 4 runs (162 atoms): 381 to 1,154 s each on 16 vCPUs (AMD EPYC, Intel Xeon)."]}